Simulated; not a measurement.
{"formula": "Bi2(SO4)3", "space_group": "C2/c", "property": "band gap under pressure", "method": {"name": "r²SCAN, from cells of slightly less and more volume with the shape and atoms relaxed, at 0 K", "program": "dft", "known_error": "In our tests of r²SCAN on nine mostly stiff crystals without moments, the gap's dE/d ln V was on average 1.0 eV from the measured one and its dE/dP 7 meV per GPa, though a soft crystal's error per GPa can be many times that."}, "notes": ["The slopes leave out spin–orbit coupling, which can change them.", "The remaining notes are on the crystal's structure and ground state.", "A crystal with this formula and space group has been made, but this one began from another, predicted structure, and needn't have the same arrangement of atoms.", "With spin–orbit coupling a gap in r²SCAN is usually too narrow, so it needn't be nearer the real one than the gap without."], "caution": "Some of these results are doubtful; see the notes after them.", "values": {"gap_slope_with_pressure_meV_per_GPa": -464, "gap_slope_with_log_volume_eV": 4.35, "least_direct_gap_slope_with_log_volume_eV": 4.35, "hydrostatic_bulk_modulus_GPa": 9.4}, "structure": {"cell": {"a": 15.948, "b": 9.319, "c": 9.717, "beta": 125.91}, "sites": [["Bi", "8f", 0.1099, 0.2507, 0.068], ["S", "4e", 0, 0.0256, 0.25], ["S", "8f", 0.1327, 0.398, 0.7518], ["O", "8f", 0.0538, 0.1154, 0.2004], ["O", "8f", 0.0591, 0.2809, 0.6425], ["O", "8f", 0.0796, 0.0635, 0.8957], ["O", "8f", 0.0833, 0.4614, 0.1845], ["O", "8f", 0.16, 0.3805, 0.9258], ["O", "8f", 0.2261, 0.3844, 0.7567]], "relaxed_in": "r²SCAN", "starting_structure": "a calculated one from the Alexandria database"}, "ground_state": {"method": "r²SCAN", "program": "dft", "energy_above_hull_meV_per_atom": 32, "band_gap_eV": 4.69, "band_gap_with_spin_orbit_eV": 3.61, "magnetic_order": "none"}, "notes_on_the_results": {"notes": ["With 2% less and more volume (steps of 0.02 in ln V), and the shape and atoms relaxed, the pressure changes by +0.18 and −0.20 GPa, which is a bulk modulus of 9.4 GPa. Each 1% of volume changes a by 0.34%, b by 0.45% and c by −0.01%, and the angles too.", "The r²SCAN gap changes by −80 meV when squeezed and by +94 meV when stretched, so dE/d ln V is 4.35 eV and dE/dP is −464.3 meV per GPa.", "The gap stays direct, so the least direct gap has nearly the same slope.", "A small strain leads to a lower energy, so the structure may be unstable, and these results are for it with its symmetry kept.", "The remaining notes are on the crystal's structure and ground state.", "The crystal lies 32 meV per atom above another structure of this formula, one from the Materials Project in space group C2/c too but with its atoms arranged differently.", "Without spin–orbit coupling, a wide gap in r²SCAN of an oxide of Bi is typically within about 10% of the measured edge of absorption."]}, "run_times": {"this_property": ["r²SCAN relaxation in a fixed cell, 9 runs (34 atoms, 4×4×4 k-mesh): from 39 s (4 steps) to 76 s (8 steps) on 16 vCPUs (AMD EPYC), summing to 8.7 min.", "r²SCAN single point with band energies, 3 runs (34 atoms, 16 k-points): from 13 s (bands at 26 k-points) to 21 s (bands at 49 k-points) on 16 vCPUs (AMD EPYC), summing to 52 s.", "Together these used 2.5 vCPU-hours."]}}